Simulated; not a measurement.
{"formula": "Co2O3", "space_group": "Pbcn", "property": "magnetic ground state among collinear orders", "method": {"name": "r²SCAN+U (U = 2.3 eV on Co)", "program": "dft", "known_error": "On oxides and halides with a U in our tests, it told rightly whether a magnet has a net moment or is an antiferromagnet in 158 of 184, missed measured ordered moments by 0.3 μB on average, and gave an order to 10 of 11 that really have none. Its competing phases and elements may have used any of our builds. Put on one zero, their energies agreed within 0.13 meV per atom in nine of ten, but about one magnetic run in fifty ended in another state."}, "notes": ["In a compound of low-spin Fe, Co or Ni without moments, the gap in r²SCAN+U can be too wide as well as too narrow."], "caution": "Some of these results are doubtful; see the notes after them.", "values": {"magnetic_order": "none", "kind_of_order_is_decided_in_this_method": true, "net_moment_μB_per_formula_unit": 0.0}, "structure": {"cell": {"a": 6.856, "b": 4.806, "c": 4.99}, "sites": [["Co", "8d", 0.1032, 0.2493, 0.035], ["O", "4c", 0, 0.5536, 0.25], ["O", "8d", 0.1513, 0.1079, 0.3927]], "relaxed_in": "r²SCAN+U (U = 2.3 eV on Co)", "starting_structure": "a guess, made by putting other elements into another crystal's structure, and relaxing or resizing it with learned potentials"}, "ground_state": {"method": "r²SCAN+U", "program": "dft", "energy_above_hull_meV_per_atom": 93}, "notes_on_the_results": {"notes": ["Another structure of this formula, one built by analogy with a form of Fe₂O₃, in space group R-3c, lies 49 meV per atom below the crystal.", "This is the lowest state found from six collinear starts. With the two compared states relaxed and with the full k-points, this state lies 444 meV per Co below parallel spins. Of the final runs with clear moments, the lowest is antiferromagnetic, with moments of up to 2.9 μB, and lies 215 meV per Co above the ground state.", "A run that starts from free atoms' orbitals, with high parallel spins, ends instead in a metal with moments of 1.9 μB. That lies 247 meV per atom above the lowest state that a search of the orbitals finds, with both on a starting guess that a learned potential had relaxed and DFT hadn't."]}}